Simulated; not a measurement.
{"material": "amorphous SiO₂/largely crystalline HfO₂ with an oxide layer of 75% Al and 25% Ag", "family": "dipole layers between amorphous silica and largely crystalline hafnia", "design": {"dopant": "Al", "codopant": "Ag", "share": 25}, "added_cations_1e14_per_cm2": {"Ag": 1.81, "Al": 5.44}, "method": "Learned potentials made this structure. NEP89 quenched the two films, and PET-MAD relaxed them, and then, with every mass set to 25 u, melted the middle of the stack at 5000 K, held it at 3200 K for 4.5 ps, cooled it to 1400 K in 9 ps and then to 100 K, and relaxed it. r²SCAN at 500 eV (PAW, Γ point, dipole correction) then relaxed it for up to 12 steps, towards 0.12 eV/Å. Atoms tagged 0 stayed where the potentials put them, and those tagged 2 moved as one body. The undoped stacks' and crystalline oxides' values were calculated beforehand in the DFT code, with the same PAW files. A threshold shift is the vacuum step of a blank, which is the same stack with a layer of HfO₂, less this stack's.", "check_against_measurements": "This method missed its check: for six elements, differences between mean shifts were 0.32 V off, where 0.25 was allowed and predicting no change gives 0.44. That supports a large change's direction, and not its size. The other quantities are unchecked. No measured shift was compared for Ag. Measured with Al alone, in other stacks: +40 mV for each 10¹⁴/cm² (Suarez-Segovia et al., IEEE Electron Device Letters), and +0.12 V for 0.56 nm of its oxide (Zheng et al., IEEE Transactions on Electron Devices, 2022).", "limits": "There is no silicon channel, gate metal or fixed charge, and the layer was put at the interface by hand. The potentials have no explicit long-range electrostatics. PET-MAD's energies favour large dipoles more than r²SCAN's do, so it probably exaggerates differences between layers. The slab's free faces can set its gap. The melt's height is fixed by an assumed volume for each oxide, which the added thickness mostly repeats.", "note": "This is one small glass. Its step scatters from glass to glass by 0.6 to 1.2 V, depending on the layer, so only the mean of many is a prediction. A state's shares are as the DFT code divides it among the atoms, and another division would give other shares.", "zero_of_the_shifts": "The blank only adds HfO₂ to HfO₂, which should shift nothing, yet its vacuum step lies 0.26 ± 0.05 V from that of the stack with no layer, for an unknown cause. So the zero of these shifts is unsure by about that much, and those from the blank were mostly more negative than the measured ones.", "threshold_shift_of_all_cells_V": {"mean": -0.353, "standard_error": 0.078, "cells": 125, "mean_from_the_stack_with_no_layer": -0.095}, "r2SCAN": {"vacuum_step_hafnia_less_silica_eV": -0.622, "slab_gap_eV": 2.98, "highest_filled_state_shares": {"O": 0.38, "Si": 0.0, "Hf": 0.03, "Al": 0.0, "Ag": 0.58}, "lowest_empty_state_shares": {"O": 0.53, "Si": 0.14, "Hf": 0.02, "Al": 0.01, "Ag": 0.29}, "threshold_shift_V": -0.394, "largest_force_left_eV_per_angstrom": 0.092, "dopants": {"Ag": {"effective_coordination_number": 4.29, "oxygen_bond_angstrom": 2.46, "share_of_its_oxygens_on_Si": 0.6, "share_of_its_oxygens_on_Hf": 0.6}, "Al": {"effective_coordination_number": 4.14, "oxygen_bond_angstrom": 1.786, "share_of_its_oxygens_on_Si": 0.25, "share_of_its_oxygens_on_Hf": 0.8}}, "Si_O_Si_bridges": 42, "oxygens_on_one_Si": 12, "O_O_bonds": 0}, "structure_from_the_learned_potentials": {"cell_angstrom": [10.5, 10.5, 29.0], "elements": "O Si O O O Si Si Si Si O O Si O O O O Si O O O O O O Si O Si O O O O O Si O O O O Si O O Si O O Si O Si Si O O O Si Si Si Si O Si Si O Si O O O Si Si O O O O O O O O O O Hf O O O Hf Hf Hf O O O Hf O O O O Hf Hf Hf Hf O Hf Hf O O O O O Hf Hf O O O Hf Hf Hf O O O O O O O Hf O O O O O O O Hf O O Hf Hf Hf O O Hf O O O O Hf O O O O O O Hf Al O Al Al O Al Al O O O O Al Ag O O O O Ag", "tags": "100111011111110000011000110101110111101010111000010100011101000001110001222211122121211111112122112221212221222211121112211212122111221122112212111111111111111111", "positions_angstrom": [[2.946, 0.92, 12.197], [4.524, 10.298, 6.061], [1.972, 4.996, 6.607], [3.163, 0.102, 9.837], [1.469, 4.335, 10.455], [3.172, 2.498, 12.53], [3.104, 3.962, 7.178], [9.134, 2.608, 18.83], [5.876, 8.672, 11.248], [10.156, 7.453, 10.953], [7.957, 5.484, 13.291], [10.443, 8.79, 11.866], [1.012, 1.761, 10.672], [6.95, 4.952, 10.936], [4.598, 0.019, 7.699], [3.506, 0.895, 5.398], [0.924, 6.164, 7.072], [7.426, 4.479, 6.454], [9.435, 8.549, 8.771], [5.204, 9.057, 19.961], [6.545, 10.061, 11.735], [1.912, 10.171, 7.003], [0.801, 6.593, 8.642], [9.848, 1.529, 6.406], [0.428, 8.345, 13.287], [6.892, 6.0, 12.222], [3.828, 8.836, 5.837], [7.79, 1.58, 12.541], [4.62, 3.964, 6.51], [1.722, 3.151, 12.778], [3.64, 5.927, 10.832], [9.811, 7.133, 9.402], [3.237, 8.404, 8.356], [4.176, 2.645, 13.735], [5.386, 5.842, 12.786], [2.908, 6.648, 13.302], [2.019, 0.476, 10.928], [7.57, 10.186, 7.654], [8.726, 3.219, 14.506], [2.565, 8.672, 6.881], [9.147, 9.737, 12.191], [9.697, 3.078, 6.812], [7.76, 1.932, 14.23], [4.517, 8.196, 11.986], [4.059, 6.632, 12.243], [2.15, 1.126, 6.281], [9.974, 0.565, 7.719], [9.91, 5.659, 6.688], [6.497, 2.114, 7.042], [3.061, 4.541, 10.242], [7.138, 0.727, 6.471], [8.034, 0.207, 11.571], [8.919, 4.444, 7.16], [8.658, 4.427, 8.779], [4.135, 9.626, 8.984], [7.374, 5.126, 9.395], [5.424, 8.976, 9.717], [0.782, 3.224, 11.432], [6.092, 4.233, 8.656], [1.084, 9.68, 11.111], [2.488, 2.455, 7.177], [8.942, 10.105, 8.537], [6.124, 3.7, 7.113], [1.508, 7.546, 6.398], [8.492, 1.073, 5.626], [6.978, 7.506, 11.577], [8.492, 0.331, 9.993], [8.203, 6.58, 9.341], [3.309, 4.565, 8.643], [6.03, 0.002, 5.525], [0.724, 1.404, 5.548], [3.771, 3.295, 11.147], [3.657, 2.668, 21.784], [5.407, 3.785, 22.065], [0.16, 5.195, 21.583], [5.4, 5.156, 23.534], [3.196, 4.066, 17.781], [7.258, 0.558, 19.496], [7.174, 5.326, 19.39], [7.16, 1.202, 23.175], [7.158, 10.445, 21.593], [6.776, 9.761, 18.008], [1.906, 10.405, 23.547], [7.238, 4.609, 15.823], [7.154, 7.919, 21.776], [4.207, 6.794, 18.236], [2.033, 9.317, 19.956], [0.56, 7.707, 15.934], [1.802, 7.502, 17.74], [3.81, 0.079, 19.575], [0.245, 5.166, 19.35], [1.919, 2.508, 17.91], [3.645, 5.196, 21.584], [6.859, 9.667, 16.018], [8.91, 3.783, 22.068], [8.904, 5.158, 23.535], [2.226, 1.345, 19.438], [7.105, 4.348, 17.726], [8.912, 10.406, 23.545], [5.407, 10.406, 23.548], [5.404, 9.036, 22.075], [3.543, 5.131, 19.384], [3.654, 10.444, 21.591], [0.669, 0.823, 17.545], [0.159, 2.668, 21.786], [3.65, 6.447, 23.169], [1.908, 3.786, 22.072], [0.411, 10.388, 19.335], [0.159, 10.446, 21.587], [0.153, 7.92, 21.779], [5.411, 2.348, 23.595], [1.9, 7.599, 23.598], [8.808, 3.891, 19.872], [6.776, 7.19, 18.711], [5.421, 1.248, 19.569], [3.658, 1.199, 23.175], [5.392, 4.464, 19.926], [9.093, 6.371, 19.309], [0.12, 5.341, 14.397], [1.91, 2.348, 23.602], [5.405, 7.596, 23.597], [3.745, 9.542, 17.767], [0.171, 8.626, 18.287], [7.152, 6.449, 23.164], [10.438, 3.331, 18.125], [7.15, 5.194, 21.579], [1.92, 7.912, 14.487], [8.905, 9.036, 22.071], [0.159, 1.197, 23.175], [8.77, 9.409, 19.81], [2.504, 9.67, 15.099], [8.624, 8.082, 18.292], [7.161, 2.67, 21.781], [8.9, 7.598, 23.596], [8.513, 8.698, 16.394], [1.847, 3.923, 19.93], [1.903, 9.036, 22.072], [3.653, 7.919, 21.785], [7.998, 0.515, 14.936], [0.63, 5.809, 17.446], [1.904, 5.156, 23.546], [8.908, 2.349, 23.602], [7.877, 1.932, 18.086], [0.153, 6.45, 23.169], [5.358, 8.295, 18.344], [6.426, 2.641, 14.974], [3.56, 10.409, 16.222], [4.593, 6.63, 16.418], [5.154, 0.295, 15.476], [9.476, 4.495, 13.442], [10.254, 6.12, 15.88], [1.862, 6.456, 19.483], [9.418, 1.355, 19.82], [2.94, 7.006, 16.067], [9.845, 3.696, 11.917], [4.74, 2.023, 15.245], [6.04, 2.89, 11.69], [3.327, 1.71, 16.439], [5.495, 5.392, 15.676], [5.567, 8.128, 16.413], [8.568, 5.982, 16.218], [10.348, 10.105, 15.799]]}, "structure_after_r2SCAN": {"cell_angstrom": [10.5, 10.5, 29.0], "elements": "O Si O O O Si Si Si Si O O Si O O O O Si O O O O O O Si O Si O O O O O Si O O O O Si O O Si O O Si O Si Si O O O Si Si Si Si O Si Si O Si O O O Si Si O O O O O O O O O O Hf O O O Hf Hf Hf O O O Hf O O O O Hf Hf Hf Hf O Hf Hf O O O O O Hf Hf O O O Hf Hf Hf O O O O O O O Hf O O O O O O O Hf O O Hf Hf Hf O O Hf O O O O Hf O O O O O O Hf Al O Al Al O Al Al O O O O Al Ag O O O O Ag", "tags": "100111011111110000011000110101110111101010111000010100011101000001110001222211122121211111112122112221212221222211121112211212122111221122112212111111111111111111", "positions_angstrom": [[2.891, 0.812, 12.165], [4.524, 10.298, 6.061], [1.972, 4.996, 6.607], [3.159, 0.125, 9.781], [1.583, 4.376, 10.513], [3.216, 2.369, 12.507], [3.104, 3.962, 7.178], [9.507, 2.159, 18.638], [5.886, 8.612, 11.282], [10.188, 7.382, 10.946], [8.071, 5.42, 13.28], [10.523, 8.732, 11.821], [1.064, 1.781, 10.583], [7.024, 4.885, 10.954], [4.598, 0.019, 7.699], [3.506, 0.895, 5.398], [0.924, 6.164, 7.072], [7.426, 4.479, 6.454], [9.435, 8.549, 8.771], [5.588, 8.608, 19.775], [6.594, 9.979, 11.778], [1.912, 10.171, 7.003], [0.801, 6.593, 8.642], [9.848, 1.529, 6.406], [0.671, 8.372, 13.202], [6.972, 5.934, 12.235], [3.828, 8.836, 5.837], [7.945, 1.476, 12.504], [4.62, 3.964, 6.51], [1.777, 3.057, 12.763], [3.912, 5.824, 10.744], [9.806, 7.125, 9.392], [3.237, 8.404, 8.356], [4.291, 2.418, 13.672], [5.483, 5.761, 12.836], [2.908, 6.342, 13.116], [1.994, 0.453, 10.855], [7.57, 10.186, 7.654], [8.913, 3.1, 14.414], [2.565, 8.672, 6.881], [9.175, 9.582, 12.174], [9.697, 3.078, 6.812], [7.979, 1.765, 14.176], [4.555, 8.088, 12.045], [4.162, 6.491, 12.203], [2.15, 1.126, 6.281], [9.974, 0.565, 7.719], [9.91, 5.659, 6.688], [6.497, 2.114, 7.042], [3.172, 4.479, 10.248], [7.138, 0.727, 6.471], [8.093, 0.096, 11.572], [8.919, 4.444, 7.16], [8.658, 4.427, 8.779], [4.135, 9.626, 8.984], [7.373, 5.112, 9.401], [5.392, 8.97, 9.77], [0.872, 3.212, 11.397], [6.092, 4.233, 8.656], [1.018, 9.679, 10.94], [2.488, 2.455, 7.177], [8.942, 10.105, 8.537], [6.124, 3.7, 7.113], [1.508, 7.546, 6.398], [8.492, 1.073, 5.626], [7.0, 7.44, 11.582], [8.507, 0.283, 9.998], [8.186, 6.579, 9.329], [3.309, 4.565, 8.643], [6.03, 0.002, 5.525], [0.724, 1.404, 5.548], [3.818, 3.193, 11.136], [4.053, 2.181, 21.586], [5.803, 3.297, 21.867], [0.557, 4.708, 21.385], [5.797, 4.668, 23.336], [3.596, 3.654, 17.589], [7.652, 0.098, 19.335], [7.568, 4.902, 19.232], [7.556, 0.714, 22.977], [7.554, 9.958, 21.395], [7.094, 9.348, 17.833], [2.302, 9.918, 23.349], [7.579, 4.403, 15.742], [7.551, 7.432, 21.578], [4.542, 6.44, 18.039], [2.432, 8.818, 19.715], [0.868, 7.431, 15.862], [2.202, 7.163, 17.66], [4.206, -0.346, 19.395], [0.613, 4.747, 19.163], [2.284, 2.111, 17.822], [4.042, 4.708, 21.386], [7.193, 9.378, 15.854], [9.307, 3.296, 21.87], [9.3, 4.671, 23.337], [2.617, 0.893, 19.313], [7.522, 3.897, 17.567], [9.309, 9.919, 23.347], [5.804, 9.919, 23.35], [5.801, 8.549, 21.877], [3.939, 4.713, 19.173], [4.05, 9.957, 21.393], [1.07, 0.392, 17.429], [0.556, 2.181, 21.588], [4.047, 5.959, 22.971], [2.304, 3.299, 21.874], [0.767, 9.925, 19.175], [0.555, 9.959, 21.389], [0.55, 7.433, 21.581], [5.807, 1.861, 23.397], [2.296, 7.112, 23.4], [9.18, 3.433, 19.686], [7.136, 6.746, 18.503], [5.819, 0.811, 19.431], [4.055, 0.712, 22.977], [5.781, 4.046, 19.721], [9.466, 5.94, 19.152], [0.269, 5.216, 14.249], [2.306, 1.861, 23.404], [5.802, 7.109, 23.399], [4.122, 9.154, 17.575], [0.507, 8.168, 18.174], [7.549, 5.962, 22.966], [10.8, 2.909, 17.935], [7.546, 4.707, 21.381], [2.116, 7.68, 14.374], [9.302, 8.549, 21.873], [0.556, 0.71, 22.977], [9.115, 8.945, 19.592], [2.872, 9.377, 14.9], [8.979, 7.61, 18.012], [7.558, 2.182, 21.583], [9.297, 7.111, 23.398], [8.867, 8.46, 16.176], [2.237, 3.464, 19.707], [2.3, 8.549, 21.874], [4.049, 7.432, 21.587], [8.295, 0.363, 14.861], [1.018, 5.434, 17.282], [2.3, 4.669, 23.348], [9.305, 1.862, 23.404], [8.266, 1.454, 17.889], [0.55, 5.963, 22.971], [5.759, 7.901, 18.147], [6.625, 2.442, 14.858], [3.92, 10.051, 16.058], [4.891, 6.338, 16.221], [5.487, 0.02, 15.297], [9.584, 4.418, 13.333], [10.574, 5.854, 15.818], [2.251, 6.006, 19.323], [9.8, 0.922, 19.652], [3.254, 6.74, 15.88], [9.908, 3.665, 11.802], [4.981, 1.744, 15.138], [6.102, 2.896, 11.926], [3.646, 1.329, 16.332], [5.806, 5.062, 15.582], [5.934, 7.787, 16.194], [8.898, 5.82, 16.303], [10.642, 9.951, 15.604]]}, "run_times": ["melt and quench of 2 cells with the learned potential PET-MAD, 64 runs (162 atoms): 2,179 to 6,500 s each on 4 vCPUs (AMD EPYC, Intel Xeon).", "r²SCAN relaxation, 127 runs (162 atoms): 92 to 948 s each on 16 vCPUs (AMD EPYC, Intel Xeon).", "HSE06 single point, 4 runs (162 atoms): 328 to 1,134 s each on 16 vCPUs (AMD EPYC, Intel Xeon)."]}